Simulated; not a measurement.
{"formula": "Mg2TeSe", "space_group": "I-42d", "property": "point defect", "of": {"defect": "Te on Se's site"}, "method": {"name": "HSE06 supercell at one k-point, with the atoms held where r²SCAN+rVV10 left them after a search in PBEsol, and corrected for its size", "program": "VASP 6.6.1, with our DFT code for the band gap and the permittivities, and pydefect 0.10.1 for the correction", "known_error": "This sort of defect wasn't checked systematically, but donors' levels deeper than 0.1 eV were 0.3 eV from measured ones on average, and anion vacancies' 0.5 eV; it binds localised holes less deeply than our study in r²SCAN, by up to 2 eV in the widest gaps."}, "notes": ["Charges from +2 to −2 were calculated, in a supercell of 48 atoms whose images lie 11.6 Å apart. There, at one mean-value k-point, away from Γ, VASP relaxed 15 defect structures with PBEsol, and then, with r²SCAN+rVV10, the best at each charge that the defect held. A relaxation stops, often at its first step in the second functional, once it is predicted to gain under 4 meV more in the first or 8 meV in the second, and that gain is counted. One that runs out of steps may have up to 50 meV left. The size correction (after Kumagai and Oba) uses a static permittivity of 7.0 to 7.1 by axis.", "An electron that might trap itself beside it wasn't sought. Only the nearest neighbours are listed, so longer bonds may be left out.", "The remaining notes are on the crystal's structure and ground state.", "The gap in r²SCAN+rVV10 is typically 20 to 30% too narrow, by our tests.", "With spin–orbit coupling a gap in r²SCAN+rVV10 is usually too narrow, so it needn't be nearer the real one than the gap without."], "caution": "Some of these results are doubtful; see the notes after them.", "structure": {"cell": {"a": 6.189, "c": 12.314}, "sites": [["Mg", "8d", 0.2773, 0.25, 0.125], ["Te", "4a", 0, 0, 0], ["Se", "4b", 0, 0, 0.5]], "relaxed_in": "r²SCAN+rVV10", "starting_structure": "a calculated one from the Alexandria database"}, "values": {"host_band_gap_eV": 3.27, "stable_charges": [0], "transition_levels": []}, "ground_state": {"method": "r²SCAN+rVV10", "program": "our DFT code", "energy_above_hull_meV_per_atom": 22, "magnetic_order": "none"}, "notes_on_the_results": {"notes": ["VASP then ran HSE06 on three of the defect's structures and on the perfect cell, with the atoms held. Those are the states that were stable in r²SCAN or might become so, and the hybrid hasn't tested any other charge. The valence-band top is the perfect cell's highest level, moved by r²SCAN's step from its k-point to the true top, and the gap of 3.3 eV is HSE06's by our DFT code. These values leave out spin–orbit coupling, which narrows the ground state's gap by 0.17 eV.", "The defect is neutral at every Fermi level, with no level found in the gap. No positive state was found to be stable in the gap (though the crossing (+1/0) lies only 0.12 eV inside the valence band). No negative state was found to be stable in the gap.", "Counting from the valence-band top, the study from r²SCAN+rVV10's energies, in the same gap, has (+1/0) at 0.22 eV. That study's energy at a charge of +1 isn't plain r²SCAN's, whose self-interaction tends to spread a carrier. The trapped hole's energy is taken from its orbital, as calculated in the same structure without that carrier.", "At a charge of 0, it has 4 Mg at 2.75 Å, where Se had 4 Mg at 2.58 Å.", "HSE06 often makes so wide a gap too narrow, by a few tenths of an eV or, in the widest, by over 2 eV, so levels may lie further from one edge or both than is given, and one just inside the true gap may be missed.", "The remaining notes are on the crystal's structure and ground state.", "An estimate puts this formula's other structure higher. It rests on a stored DFT result in our DFT code's r²SCAN, shifted by a fit to the scale of our DFT code's r²SCAN+rVV10. Only the shift depends on a structure that a learned potential relaxed."]}, "run_times": {"this_property": ["Our DFT code, r²SCAN single point, 2 runs (8 atoms): 7 s (36 k-points) and 9 s (144 k-points) on 4 vCPUs (AMD EPYC).", "Our DFT code, r²SCAN single point with band energies, 3 runs (8 atoms): from 10 s (36 k-points, bands at 9 k-points) to 12 s (36 k-points, bands at 49 k-points) on 4 vCPUs (AMD EPYC), summing to 33 s.", "Our DFT code, HSE06 single point with band energies (8 atoms, 3×3×3 k-mesh, bands at 2 k-points): 22 s on 16 vCPUs (AMD EPYC).", "Our DFT code, r²SCAN DFPT Γ-point phonons, permittivity and Born charges with their ground state (8 atoms, 36 k-points, further k-points of its own for the field's response): 87 s on 4 vCPUs (AMD EPYC).", "pydefect, finite-size charge corrections, 26 runs: 2 to 5 s each on 4 vCPUs (AMD EPYC), summing to 72 s.", "Its runs, timed or not, include those on the perfect crystal, and the semilocal search for the defect's structures."]}}